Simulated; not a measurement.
{"formula": "GdIr2", "space_group": "Fd-3m", "property": "a structure, formation energy and energy above competing phases from up to four learned potentials", "method": {"name": "a look by learned potentials, starting from the crystal as relaxed in r²SCAN", "program": "UPET 0.3.1; MACE 0.3.16; ASE 3.30", "run_in": "the learned potential PET-OMATPES", "as_run": ["Learned potentials relaxed the crystal again, with its symmetry kept, so the structure and all values here come from their relaxations and not from DFT's. They give no moments and no gap. This is PET-OMATPES's structure."], "in_general": "Up to four learned potentials, and not DFT, relax the crystal, its elements and its likeliest competing phases: PET-MAD 1.6 and PET-OMATPES, which learned r²SCAN, and PET-OMat and MACE-MPA-0, which learned PBE. The first that suits it gives the values. None has dispersion or tells magnetic orders apart. For nine in ten dense, nonmagnetic crystals, volume was within 1% of r²SCAN's, and energy above competing phases within 25 meV per atom. ASE relaxes each structure, and our own scripts compare their energies. A gas is taken as a solid, with a fixed correction to r²SCAN's gas in the potentials that learned that functional."}, "notes": ["potential | learned from | space group | volume (Å³ per atom) | formation energy (eV per atom) | height above the lowest mixture (meV per atom)", "PET-MAD is left out, since it didn't learn Gd soundly.", "Fixed settings of the potentials' relaxations of a crystal and its competing phases, unless a run says otherwise: BFGS moves the atoms and the cell together, in steps of up to 0.15 Å, until the forces are under 0.003 eV/Å or ten energies in a row lie within 0.04 meV per atom. It stops after 300 steps, or fewer in a cell of over 20 atoms, and has then settled only if its energy moved by under 2 meV per atom in the last fifth of those steps."], "structure": {"origin_choice": 2, "cell": {"a": 7.565}, "sites": [["Gd", "8a", 0.125, 0.125, 0.125], ["Ir", "16d", 0.5, 0.5, 0.5]], "relaxed_in": "r²SCAN", "starting_structure": "a measured one from the Crystallography Open Database"}, "values": {"volume_in_a_learned_potential_at_its_own_relaxed_structure_in_Å³_per_atom": 18.09, "formation_energy_in_a_learned_potential_at_its_own_relaxed_structures_in_eV_per_atom": -0.833, "energy_above_competing_phases_in_a_learned_potential_at_its_own_relaxed_structures_in_meV_per_atom": -153}, "notes_on_the_results": {"notes": ["Learned potentials relaxed the crystal again, with its symmetry kept, so the structure and all values here come from their relaxations and not from DFT's. They give no moments and no gap. This is PET-OMATPES's structure.", "Relaxed GdIr₂: space group Fd-3m, 6 atoms in the primitive cell, 18.09 Å³ per atom, 16.57 g/cm³", "{\"group\": \"Fd-3m\", \"origin\": 2, \"cell\": {\"a\": 7.573}, \"sites\": [[\"Gd\", \"8a\", 0.125, 0.125, 0.125], [\"Ir\", \"16d\", 0.5, 0.5, 0.5]]}", "Neighbours: Gd has 12 Ir at 3.14 Å and 4 Gd at 3.28 Å. Ir has 6 Ir at 2.68 Å and 6 Gd at 3.14 Å [icosahedron].", "PET-OMATPES | r²SCAN | Fd-3m | 18.09 | −0.833 | −153", "PET-OMat | PBE | Fd-3m | 18.37 | −0.779 | −159", "MACE-MPA-0 | PBE | Fd-3m | 18.42 | −0.781 | −153", "Each potential's energies are on its own scale. It relaxed the elements too, and the listed phases that were likeliest to compete: 5 compounds of other formulas. In PET-OMATPES the energy above these competing phases is −153 meV per atom, which is the height above the mixture.", "In PET-OMATPES and MACE-MPA-0, the lowest mixture is 67% GdIr₃ (structure by analogy, space group P6_3/mmc) and 33% GdIr (structure by analogy, space group Pm-3m), by atoms. In PET-OMat, it is 67% GdIr₃ (structure by analogy, space group P6_3/mmc) and 33% GdIr (from Alexandria, space group Cmcm), by atoms.", "Relaxing the crystal took 2 steps in PET-OMATPES (from PET-OMat's result), 2 steps in PET-OMat and 3 steps in MACE-MPA-0."]}, "run_times": {"this_calculation": ["The learned potentials MACE-MPA-0, PET-OMat and PET-OMATPES, relaxation in each, 9 runs: from 18 s (6 atoms) to 50 s (36 atoms) on 4 vCPUs (AMD EPYC), summing to 4.7 min.", "The learned potentials MACE-MPA-0, PET-MAD, PET-OMat and PET-OMATPES, relaxation in each (1 atom): 22 s on 4 vCPUs (AMD EPYC).", "Together these used 20 vCPU-minutes."]}}